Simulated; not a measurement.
{"formula": "CaPuTi2O6", "space_group": "Pc", "property": "altermagnetism and spin splitting", "method": {"name": "r²SCAN+U (U = 1 eV on Pu and 1.4 eV on Ti)", "program": "dft", "known_error": "Its classing of a given order agreed with a second analysis for all 137 antiferromagnets in our tests, so it is as sure as the calculated order and structure."}, "notes": ["The values leave out spin–orbit coupling.", "The remaining notes are on the crystal's structure and ground state.", "The moments on plutonium are the spins alone, without the orbital moment, which opposes the spin and is usually as large or larger. The real moments on plutonium, and their order, may be quite different, or they may vanish. With five 5f electrons plutonium's real moment is about 1 μB at most, and with six it is zero, so a larger spin here doesn't mean a larger real moment.", "In our tests on oxides, the gap in r²SCAN with a U missed measured ones by 0.5 eV on average, and was about as often too wide as too narrow.", "r²SCAN+U can choose the wrong magnetic order, or give one to a crystal that really has none.", "With a U, an order of the d orbitals can distort a crystal far more than it really does."], "caution": "The crystal's structure or ground state is in some doubt; see the notes after the results.", "values": {"is_altermagnet": false, "largest_spin_moment_within_a_sphere_μB": 4.38, "best_other_order_less_best_altermagnet_meV_per_magnetic_atom": -6.2}, "structure": {"cell": {"a": 5.466, "b": 5.518, "c": 9.445, "beta": 124.78}, "sites": [["Ca", "2a", 0, 0.2009, 0], ["Pu", "2a", 0.486, 0.2934, 0.4981], ["Ti", "2a", 0.2433, 0.2484, 0.7504], ["Ti", "2a", 0.7409, 0.2507, 0.2488], ["O", "2a", 0.089, 0.0441, 0.2925], ["O", "2a", 0.3962, 0.4599, 0.2087], ["O", "2a", 0.4947, 0.0464, 0.7061], ["O", "2a", 0.5674, 0.264, 0.9943], ["O", "2a", 0.9158, 0.2245, 0.5053], ["O", "2a", 0.9888, 0.4539, 0.7926]], "relaxed_in": "r²SCAN+U (U = 1 eV on Pu and 1.4 eV on Ti)", "starting_structure": "a guess, made by putting other elements into another crystal's structure, and relaxing or resizing it with learned potentials"}, "ground_state": {"method": "r²SCAN+U", "program": "dft", "energy_above_hull_meV_per_atom": 0, "magnetic_order": "antiferromagnetic"}, "notes_on_the_results": {"notes": ["In the calculated order, spins are opposed in all of the Pu–Ti2 pairs at 3.18 Å and in half at 3.36 Å. An element's sites are numbered as they come in the structure. The real crystal's pattern can be another.", "It isn't an altermagnet, since a translation takes one spin's atoms to the other's, which makes the two spins' bands the same at every k-point. Of the orders that were searched, the best altermagnet lies 6.2 meV per magnetic atom higher. That compares the best order of each sort on the structure and k-points of the search's rougher runs, and so leaves out what each gains by relaxing.", "The remaining notes are on the crystal's structure and ground state.", "The crystal's relaxation began in space group Pmn2_1 with 20 atoms in the primitive cell, and didn't keep that symmetry.", "The ground state's band edges weren't searched for again with spin–orbit coupling, so its gap with that may be too wide."]}}